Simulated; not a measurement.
{"formula": "CuMg6ZnO8", "space_group": "P4/mmm", "property": "band gap", "method": {"name": "HSE06, without phonons or spin–orbit coupling", "program": "dft", "known_error": "In our tests on nine magnetic oxides of copper, HSE06's gap was always wider than the measured one, by 1.4 eV on average."}, "notes": ["The remaining notes are on the crystal's structure and ground state.", "Without a U, r²SCAN can turn an insulating oxide or halide with moments into a metal.", "r²SCAN can give a metal moments that are too large, or that the real one lacks, and can choose the wrong order."], "caution": "The crystal's structure or ground state is in some doubt; see the notes after the results.", "values": {"band_gap_eV": 0.79, "gap_type": null, "least_direct_gap_eV": null, "sizes_of_the_largest_moments_within_atomic_spheres_μB": {"Cu": 0.77}}, "structure": {"cell": {"a": 4.22, "c": 8.397}, "sites": [["Cu", "1a", 0, 0, 0], ["Mg", "1c", 0.5, 0.5, 0], ["Mg", "1d", 0.5, 0.5, 0.5], ["Mg", "4i", 0, 0.5, 0.248], ["Zn", "1b", 0, 0, 0.5], ["O", "2e", 0, 0.5, 0.5], ["O", "2f", 0, 0.5, 0], ["O", "2g", 0, 0, 0.2481], ["O", "2h", 0.5, 0.5, 0.25]], "relaxed_in": "r²SCAN", "starting_structure": "a calculated one from the Materials Project"}, "ground_state": {"method": "r²SCAN", "program": "dft", "energy_above_hull_meV_per_atom": 30, "band_gap_eV": 0.0, "magnetic_order": "antiferromagnetic", "kind_of_order_is_decided_in_this_method": false}, "notes_on_the_results": {"notes": ["Whether the gap is direct is left open, since the calculated cell, of 32 atoms, is nearly 16 copies of a smaller one, whose bands it folds together.", "The structure was relaxed as a metal's, since r²SCAN leaves it no gap.", "The remaining notes are on the crystal's structure and ground state.", "Learned potentials relaxed some other structures of this formula and put them higher, and DFT didn't calculate them, so one may still be lower.", "The magnetic order is undecided, since the lowest states are too close to rank with confidence.", "The Cu ions lie on a symmetry axis and, by a rough count from the net moment, may have their d level partly filled, and no run started from a Jahn–Teller distortion that alternates from ion to ion. So r²SCAN could have missed a gap that needs such a distortion, or an order of the orbitals or charges.", "The ground state's Fermi level lies about 1.2 eV below a gap of about 1.1 eV, with 2 holes between them for every 32 atoms."]}, "run_times": {"this_property": ["HSE06 single point with band energies, 2 runs (32 atoms, 50 k-points, bands at 3 k-points, spin-polarised): 76 to 93 s each on 16 vCPUs (AMD EPYC).", "PBEsol+U single point, 2 runs (32 atoms, 16 k-points, spin-polarised): 12 to 16 s each on 4 vCPUs (AMD EPYC).", "PBEsol+U search for the lowest filling of the orbitals (32 atoms, 16 k-points, spin-polarised, light settings): 9 s on 4 vCPUs (AMD EPYC).", "HSE06 single point with band energies (32 atoms, 50 k-points, bands at 3 k-points, spin-polarised): 9.9 min on 16 vCPUs (AMD EPYC).", "Together these used 3.4 vCPU-hours."]}}